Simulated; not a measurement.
{"series": "Capture at the levels of Pt_Al in wurtzite AlN", "what_changes": "the charge", "about": "These values are gathered from the members' own records, and the series may have further members that aren't given here. A pair of members is compared in the methods that have both. The methods disagree on it if two put it in opposite orders, each by more than any stated margin, and it's otherwise too close to tell if one is within that margin. Signs are counted likewise. A percentage is null where the mean size is within the margin. Agreement between methods doesn't show that they're right.", "quantities": [{"quantity": "the level above the valence band, in eV", "methods_and_checks": ["DFT, in supercells of 120 to 224 sites, with the screened hybrid HSE06, r²SCAN with 1/ε∞ of exact exchange (DD-r²SCAN), the middle-range hybrid HISS and plain r²SCAN. Each has its own band edges and its own curves, along the line between the two charges' minima. A small v is a vacancy. HSE06's levels passed their lab check, missing 55 measured ones, mostly in Si, Ge and GaN, by 0.13 eV on average (10% of the gap), while HISS's and r²SCAN's failed it. HSE06's differences within a host missed by 0.14 eV, nearly their own mean size, its only three in oxides were about 0.4 eV too shallow, and no gate oxide or silicon nitride was checked."], "members": [{"member": "(+2/+1)", "HSE06": 0.67, "DD-r²SCAN": 1.03, "r²SCAN": 0.27}, {"member": "(+1/0)", "HSE06": 1.63, "DD-r²SCAN": 1.96, "HISS": 1.91, "r²SCAN": 1.18}, {"member": "(0/-1)", "HSE06": 2.83, "DD-r²SCAN": 3.33, "HISS": 3.22, "r²SCAN": 2.38}, {"member": "(-1/-2)", "HSE06": 3.6, "DD-r²SCAN": 4.15, "HISS": 4.15, "r²SCAN": 3.08}, {"member": "(-2/-3)", "note": "Its own record has further notes.", "HSE06": 4.28, "DD-r²SCAN": 4.83, "HISS": 4.92, "r²SCAN": 3.71}]}, {"quantity": "the mean of the two charges' relaxation energies, in eV", "methods_and_checks": ["DFT, in supercells of 120 to 224 sites, with the screened hybrid HSE06, r²SCAN with 1/ε∞ of exact exchange (DD-r²SCAN), the middle-range hybrid HISS and plain r²SCAN. Each has its own band edges and its own curves, along the line between the two charges' minima. A small v is a vacancy. These missed their lab check: 20 in HSE06, mostly in GaN, were too large by 0.17 eV on average (53% of their mean), as an offset and not a factor, though changes within a host were good to 28%."], "members": [{"member": "(+2/+1)", "HSE06": 0.65, "DD-r²SCAN": 0.67, "HISS": 0.71, "r²SCAN": 0.57}, {"member": "(+1/0)", "HSE06": 0.81, "DD-r²SCAN": 0.81, "HISS": 0.88, "r²SCAN": 0.72}, {"member": "(0/-1)", "HSE06": 0.61, "DD-r²SCAN": 0.64, "HISS": 0.65, "r²SCAN": 0.62}, {"member": "(-1/-2)", "HSE06": 0.8, "DD-r²SCAN": 0.85, "HISS": 0.83, "r²SCAN": 0.81}, {"member": "(-2/-3)", "note": "Its own record has further notes.", "HSE06": 0.94, "DD-r²SCAN": 1.03, "HISS": 1.07, "r²SCAN": 0.9}], "agreement": {"margin": 0.03, "all methods": {"on_each_member's_sign": {"agree": 5, "disagree": 0}, "on_each_pair's_order": {"agree": 8}}, "DD-r²SCAN against HSE06": {"on_each_member's_sign": {"agree": 5, "disagree": 0}, "on_each_pair's_order": {"agree": 8, "disagree": 0}, "mean_difference": 0.038, "mean_absolute_difference_as_percent_of_the_mean_size": 5.0, "mean_absolute_difference_in_changes_between_members_as_percent_of_their_mean_size": 25.6}, "HISS against HSE06": {"on_each_member's_sign": {"agree": 5, "disagree": 0}, "on_each_pair's_order": {"agree": 9, "disagree": 0}, "mean_difference": 0.066, "mean_absolute_difference_as_percent_of_the_mean_size": 8.7, "mean_absolute_difference_in_changes_between_members_as_percent_of_their_mean_size": 28.0}, "r²SCAN against HSE06": {"on_each_member's_sign": {"agree": 5, "disagree": 0}, "on_each_pair's_order": {"agree": 8}, "mean_difference": -0.038, "mean_absolute_difference_as_percent_of_the_mean_size": 6.0, "mean_absolute_difference_in_changes_between_members_as_percent_of_their_mean_size": 35.4}}}, {"quantity": "the classical barrier to capturing an electron, in eV, where the level is in the gap and the curves give one under 2.5", "methods_and_checks": ["DFT, in supercells of 120 to 224 sites, with the screened hybrid HSE06, r²SCAN with 1/ε∞ of exact exchange (DD-r²SCAN), the middle-range hybrid HISS and plain r²SCAN. Each has its own band edges and its own curves, along the line between the two charges' minima. A small v is a vacancy. These missed their lab check: half of 16 in HSE06 were 0.12 to 2.3 eV where the measured activation energy is under 0.09, so a high one doesn't show that the real capture is slow."], "members": [{"member": "(+2/+1)", "note": "HSE06's is over 2.5."}, {"member": "(+1/0)", "note": "HSE06's is over 2.5. r²SCAN's rests on an extended curve."}, {"member": "(0/-1)", "note": "HSE06's and r²SCAN's rest on an extended curve."}, {"member": "(-1/-2)", "note": "HSE06's, DD-r²SCAN's and r²SCAN's rest on an extended curve."}, {"member": "(-2/-3)", "note": "Its own record has further notes.", "HSE06": 0.07, "r²SCAN": 0.03}]}, {"quantity": "the classical barrier to capturing a hole, in eV, where the level is in the gap and the curves give one under 2.5", "methods_and_checks": ["DFT, in supercells of 120 to 224 sites, with the screened hybrid HSE06, r²SCAN with 1/ε∞ of exact exchange (DD-r²SCAN), the middle-range hybrid HISS and plain r²SCAN. Each has its own band edges and its own curves, along the line between the two charges' minima. A small v is a vacancy. These missed their lab check: half of 16 in HSE06 were 0.12 to 2.3 eV where the measured activation energy is under 0.09, so a high one doesn't show that the real capture is slow."], "members": [{"member": "(+2/+1)", "note": "HSE06's, DD-r²SCAN's and HISS's rest on an extended curve.", "HSE06": 0.0, "DD-r²SCAN": 0.07, "HISS": 0.02, "r²SCAN": 0.04}, {"member": "(+1/0)", "note": "HSE06's, DD-r²SCAN's and HISS's rest on an extended curve."}, {"member": "(0/-1)"}, {"member": "(-1/-2)", "note": "HSE06's is over 2.5. r²SCAN's rests on an extended curve."}, {"member": "(-2/-3)", "note": "Its own record has further notes. HSE06's is over 2.5."}]}]}